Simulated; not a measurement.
{"formula": "MgCd2ZnO4", "space_group": "Imma", "property": "point defect", "of": {"defect": "F on O's site", "site": ["O", "8h", 0, 0.0206, 0.2577]}, "method": {"name": "r²SCAN supercell at one k-point, searched from several starting structures in PBEsol, corrected for its size, and set against HSE06's band edges", "program": "VASP 6.6.1, with our DFT code for the band edges and the permittivity, and pydefect 0.10.1 for the correction", "known_error": "Twenty donors' levels were 0.15 eV from measured ones on average, but the seven deeper than 0.1 eV were 0.4 off and the worst 1.4; formation energies were 0.5 eV off for Schottky and Frenkel pairs, nearly all in halides, and a like calculation of neutral oxygen vacancies was 0.8 eV off."}, "notes": ["Charges from +1 to −1 were calculated, in a supercell of 96 atoms whose images lie 11.0 Å apart. There, at one mean-value k-point, away from Γ, VASP relaxed eleven defect structures with PBEsol, and then, with r²SCAN, the best at each charge that the defect held. A relaxation stops, often at its first step in the second functional, once it is predicted to gain under 4 meV more in the first or 8 meV in the second, and that gain is counted. One that runs out of steps may have up to 50 meV left. The size correction (after Kumagai and Oba) uses a static permittivity of 17.7 to 18.5 by axis. Of two sites it is on the one that is lowest at a charge of +1, by 0.01 eV in PBEsol. Its other charges were started only there, and on another site its levels may differ.", "Only the nearest neighbours are listed, so longer bonds may be left out.", "The remaining notes are on the crystal's structure and ground state.", "The gap of an oxide of Zn, Cd, In or tetravalent Sn in r²SCAN is often half the real one."], "caution": "Some of these results are doubtful; see the notes after them.", "structure": {"cell": {"a": 6.327, "b": 6.345, "c": 8.975}, "sites": [["Mg", "4c", 0.25, 0.25, 0.25], ["Cd", "4a", 0, 0, 0], ["Cd", "4d", 0.25, 0.25, 0.75], ["Zn", "4b", 0, 0, 0.5], ["O", "8h", 0, 0.0206, 0.2577], ["O", "8i", 0.2314, 0.25, 0.4894]], "relaxed_in": "r²SCAN", "starting_structure": "a calculated one from the Alexandria database"}, "values": {"host_band_gap_eV": 1.92, "stable_charges": [1, 0], "further_charges_may_be_stable": true, "transition_levels": [{"charges": "+1/0", "above_valence_band_eV": 1.92, "below_conduction_band_eV": 0.01, "kind": "shallow donor"}], "formation_energy_with_fermi_level_at_valence_band_top_eV": {"+1": -1.55, "0": 0.36}, "formation_energy_with_fermi_level_in_mid_gap_eV": -0.59, "growth_for_these_energies": {"favours_the_defect": "most", "chemical_potentials_from_elements_at_0_K_eV": {"F": -4.04, "O": -2.51}, "in_equilibrium_with": ["the phases into which the crystal would decompose, in its place", "elemental Cd", "solid CdO from the Materials Project", "solid MgO from the Materials Project", "solid MgF₂ from the Materials Project"]}}, "ground_state": {"method": "r²SCAN", "program": "our DFT code", "energy_above_hull_meV_per_atom": 77, "magnetic_order": "none"}, "notes_on_the_results": {"notes": ["Aligned by the mean electrostatic potential, HSE06's valence-band top lies 0.81 eV below r²SCAN's, and its conduction-band bottom 0.15 eV above r²SCAN's, whose gap is 0.96 eV with the supercell's settings. Unless it is said below, a deep level stays put while those edges move, so its depth changes by that edge's shift.", "The level (+1/0) is shallow: no deeper state of its electron was found by a search that began in PBEsol, and a hydrogen-like model with a calculated band mass of 0.21 free-electron masses binds it by under 0.01 eV.", "At a charge of +1, it has 2 Mg at 2.16 Å, 1 Zn at 2.37 Å and 3 Cd at 2.41 to 2.51 Å, where O had 2 Mg at 2.15 Å, 1 Zn at 2.18 Å and 3 Cd at 2.33 Å.", "These energies put the crystal 77 meV per atom above its competing phases of other formulas, so it is taken as level with them, which narrows the chemical potentials' range or fixes them.", "At a charge of −1 the extra electrons spread widely from each of the search's usual starting structures that settled in PBEsol, whose conduction band lies too low. So four distorted starting structures were relaxed again at a k-point where that band lies 0.98 eV higher. None gave a settled structure with those electrons localised in the gap. A DX centre isn't ruled out.", "F₂ and O₂ are taken as no richer than at 1000 K and 1 bar, and all else is at 0 K. With the Fermi level less than 1.55 eV above the valence-band top its energy is below zero, so it would form until it had pushed the Fermi level back. No growth is in equilibrium with so unstable a crystal. Its own atoms' chemical potentials are on average 0.08 eV higher than those that are used, and one element's may be many times that, which would shift the formation energies, but not the levels."]}, "run_times": {"this_property": ["Our DFT code, r²SCAN single point (16 atoms, 4×4×4 k-mesh): 14 s on 4 vCPUs (Intel Xeon Platinum 8488C).", "Our DFT code, HSE06 single point with band energies, 2 runs (16 atoms, 75 k-points): 45 s (bands at 3 k-points) and 59 s (bands at 1 k-point) on 16 vCPUs (AMD EPYC).", "Our DFT code, r²SCAN single point with band energies (16 atoms, 5×5×5 k-mesh, bands at 4 k-points): 6 s on 16 vCPUs (AMD EPYC).", "Our DFT code, r²SCAN DFPT Γ-point phonons, permittivity and Born charges with their ground state (16 atoms, 5×5×5 k-mesh, 7×7×7 k-mesh for the density and further k-points of its own for the field's response): 96 s on 16 vCPUs (AMD EPYC).", "pydefect, finite-size charge corrections, 10 runs: 2 s each on 4 vCPUs, summing to 20 s.", "Its runs, timed or not, include those on the perfect crystal, and any on an element, but not those behind its hull of competing phases."]}}